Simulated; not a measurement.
{"formula": "LiPuO4", "space_group": "P2_1/c", "property": "magnetic ordering temperature, exchange couplings and magnons", "method": {"name": "r²SCAN+U (U = 1 eV on Pu) fit to collinear orders' energies, with a classical Monte Carlo", "program": "The DFT code and UppASD 6.0.2", "known_error": "Our tests had too few crystals with such spins to give its error."}, "notes": ["These values belong to the calculated collinear order, which may well not be the real one, and another order would have others.", "The couplings are from the energies of collinear orders, with the relaxed crystal held. 21 runs were made, in cells of up to 24 atoms. The k-meshes have 32 to 64 points.", "The Curie–Weiss temperature is much rougher than an ordering temperature, and can have the wrong sign where couplings compete.", "With the same couplings, quantum spins S would have mean-field and Curie–Weiss temperatures (S + 1)/S times as large as these classical ones.", "With a U the couplings and magnons may still be too strong. Classical spins order too low, which can hide that in the temperature.", "The remaining notes are on the crystal's structure and ground state.", "With spin–orbit coupling a gap in r²SCAN+U is usually too narrow, so it needn't be nearer the real one than the gap without.", "r²SCAN+U can choose the wrong magnetic order, or give one to a crystal that really has none."], "caution": "Some of these results are doubtful; see the notes after them.", "structure": {"cell": {"a": 5.734, "b": 5.122, "c": 5.968, "beta": 117.78}, "sites": [["Li", "2a", 0, 0, 0], ["Pu", "2d", 0.5, 0, 0.5], ["O", "4e", 0.191, 0.1733, 0.3811], ["O", "4e", 0.3456, 0.6864, 0.6794]], "relaxed_in": "r²SCAN+U (U = 1 eV on Pu)", "starting_structure": "a calculated one from the Alexandria database"}, "values": {"neel_temperature_K": null}, "ground_state": {"method": "r²SCAN+U", "program": "dft", "energy_above_hull_meV_per_atom": 81, "magnetic_order": "antiferromagnetic"}, "notes_on_the_results": {"notes": ["Because of the f moments of Pu, none of the figures below is given as a value.", "They are fitted to E = −Σ J e·e over pairs of unit vectors, so a positive J favours parallel spins. There are 9 couplings, out to 7.9 Å, which take in those of longer bonds. The fit has no separate term for 3 bonds within that reach, the shortest at 7.69 Å, so their couplings are either missing or taken in by others. The fit misses the energies by 0.00 meV per spin, where those energies span 5.2 meV per spin. The spins are Pu 1.0 μB, by the orders' net moments. Spin–orbit coupling is left out, and the functional describes the f moments of Pu badly, so what follows may be far from the truth.", "The chief couplings in meV, each with the first atom's number of such neighbours and how their spins lie: Pu–Pu −1.25 (4 at 3.93 Å, opposed), −0.01 (2 at 5.12 Å, parallel), −0.02 (4 at 5.69 Å, opposed), −0.01 (2 at 5.73 Å, parallel), −0.06 (2 at 5.97 Å, parallel), −0.07 (2 at 6.05 Å, parallel), −0.01 (2 at 7.69 Å, parallel), +0.08 (2 at 7.86 Å, parallel), 0.00 (2 at 7.93 Å, parallel).", "All of one atom's couplings add up to: Pu +4.90 meV. In such a sum each counts as positive where it favours this order. In the model, parallel spins lie 5.1 meV per spin above this order, with the structure held.", "Cooled in UppASD, the model ends in another collinear order, 0.10 meV per spin below this order. That gain is 3.9% of the cooled state's energy. In that state the Pu–Pu pairs at 5.69 Å that are opposed in this order have a mean cosine of +1.00, and the Pu–Pu pairs at 6.05 Å that are parallel in this order have a mean cosine of −1.00.", "In a classical Monte Carlo (UppASD) the cooled state orders at 11 K, against 20 K in mean field. That state isn't the collinear order that was calculated. The Curie–Weiss temperature is −20 K for these classical spins.", "The remaining notes are on the crystal's structure and ground state.", "The ground state's moments on plutonium are the spins alone, without the orbital moments that spin–orbit coupling brings. The real moments on plutonium, and their order, may be quite different, or they may vanish."]}, "run_times": {"this_property": ["r²SCAN+U single point, 8 runs (spin-polarised): from 43 s (12 atoms, 64 k-points) to 2.5 min (24 atoms, 32 k-points) on 4 vCPUs (Intel Xeon), summing to 12 min.", "r²SCAN+U single point, 13 runs (24 atoms, spin-polarised): from 23 s to 56 s (both of those: 36 k-points) on 16 vCPUs (Intel Xeon), summing to 8.0 min.", "UppASD, classical Heisenberg Monte Carlo temperature scan with the model's ground state (2 spins and 22 couplings per cell, supercells of some thousands of spins): 28 s on 16 vCPUs (AMD EPYC).", "Together these used 3.1 vCPU-hours."]}}